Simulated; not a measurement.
{"series": "Loss of a proton from Mg(II) with 1 × malonate, at a net charge of q", "what_changes": "the net charge q, by protons", "about": "These values are gathered from the members' own records, and the series may have further members that aren't given here. A pair of members is compared in the methods that have both. The methods disagree on it if two put it in opposite orders, each by more than any stated margin, and it's otherwise too close to tell if one is within that margin. Signs are counted likewise. A percentage is null where the mean size is within the margin. Agreement between methods doesn't show that they're right.", "quantities": [{"quantity": "pKa, with 12 outer waters", "methods_and_checks": ["Single points in def2-TZVPD and SMD water, with any CCSD(T) in a local approximation (DLPNO) and near its basis limit, on B3LYP-D4's structures and vibrations of the lowest forms that a learned potential proposed, at 25 °C. Any CCSD(T) has ωB97M-V's outer waters. All methods share their arrangements, which scatter by about 6 kJ/mol a solute, so small differences between members may be chance. Against 183 pKa values of complexes and oxoacids that were measured, or follow from measured constants, ωB97M-V's values with 12 outer waters were 1.6 powers of ten off on average (26% of their mean size), with a mean error of −0.3. The other methods' average misses were: PBE0-D3(BJ) 2.2, r²SCAN-D4 2.6, CCSD(T) 2.1 (on 81). Between like-charged cases that differ only in the ion or the ligand, the 1548 changes were off by 55% of their measured mean size, and 90% of the 1221 of a power of ten or more had the right sign. Within one oxidation state, the 563 changes were off by 80% of their measured mean size, and 85% of the 362 of a power of ten or more had the right sign. The check of ωB97M-V, whose marks were 2 powers of ten, 50% and 85%, was missed. "], "members": [{"member": "q = +1", "note": "[Mg(C₃H₃O₄)(H₂O)₄]⁺ ⇌ [Mg(C₃H₂O₄)(H₂O)₄] + H⁺.", "ωB97M-V": 5.4, "PBE0-D3(BJ)": 4.6, "r²SCAN-D4": 5.2}, {"member": "q = 0", "note": "[Mg(C₃H₂O₄)(H₂O)₄] ⇌ [Mg(C₃H₂O₄)(OH)(H₂O)₃]⁻ + H⁺.", "ωB97M-V": 9.9, "PBE0-D3(BJ)": 8.7, "r²SCAN-D4": 7.5}], "agreement": {"margin": 0.5, "all methods": {"on_each_member's_sign": {"agree": 2, "disagree": 0}, "on_each_pair's_order": {"agree": 1, "disagree": 0}}, "PBE0-D3(BJ) against ωB97M-V": {"on_each_member's_sign": {"agree": 2, "disagree": 0}, "on_each_pair's_order": {"agree": 1, "disagree": 0}, "mean_difference": -1.0, "mean_absolute_difference_as_percent_of_the_mean_size": 13.1, "mean_absolute_difference_in_changes_between_members_as_percent_of_their_mean_size": 8.9}, "r²SCAN-D4 against ωB97M-V": {"on_each_member's_sign": {"agree": 2, "disagree": 0}, "on_each_pair's_order": {"agree": 1, "disagree": 0}, "mean_difference": -1.3, "mean_absolute_difference_as_percent_of_the_mean_size": 17.0, "mean_absolute_difference_in_changes_between_members_as_percent_of_their_mean_size": 48.9}}}, {"quantity": "pKa, with no outer waters", "methods_and_checks": ["Single points in def2-TZVPD and SMD water, with any CCSD(T) in a local approximation (DLPNO) and near its basis limit, on B3LYP-D4's structures and vibrations of the lowest forms that a learned potential proposed, at 25 °C. Each species' form was chosen by ωB97M-V, allowing for outer waters, and so needn't be its lowest without them, or in another method. Against 184 pKa values of complexes and oxoacids that were measured, or follow from measured constants, ωB97M-V's values with no outer waters were 3.7 powers of ten off on average (61% of their mean size), with a mean error of −1.6. The other methods' average misses were: PBE0-D3(BJ) 3.7, r²SCAN-D4 3.6, LC-ωPBE-D3(BJ) 3.8, CCSD(T) 4.3 (on 98). Between like-charged cases that differ only in the ion or the ligand, the 1583 changes were off by 91% of their measured mean size, and 87% of the 1256 of a power of ten or more had the right sign. Within one oxidation state, the 564 changes were off by 118% of their measured mean size, and 85% of the 363 of a power of ten or more had the right sign. The check of ωB97M-V, whose marks were 2 powers of ten, 50% and 85%, was missed. "], "members": [{"member": "q = +1", "note": "[Mg(C₃H₃O₄)(H₂O)₄]⁺ ⇌ [Mg(C₃H₂O₄)(H₂O)₄] + H⁺.", "ωB97M-V": 0.7, "PBE0-D3(BJ)": 3.1, "r²SCAN-D4": 2.2, "LC-ωPBE-D3(BJ)": 3.1}, {"member": "q = 0", "note": "[Mg(C₃H₂O₄)(H₂O)₄] ⇌ [Mg(C₃H₂O₄)(OH)(H₂O)₃]⁻ + H⁺.", "ωB97M-V": 14.2, "PBE0-D3(BJ)": 16.7, "r²SCAN-D4": 15.3, "LC-ωPBE-D3(BJ)": 17.0}], "agreement": {"margin": 0.5, "all methods": {"on_each_member's_sign": {"agree": 2, "disagree": 0}, "on_each_pair's_order": {"agree": 1, "disagree": 0}}, "PBE0-D3(BJ) against ωB97M-V": {"on_each_member's_sign": {"agree": 2, "disagree": 0}, "on_each_pair's_order": {"agree": 1, "disagree": 0}, "mean_difference": 2.45, "mean_absolute_difference_as_percent_of_the_mean_size": 32.9, "mean_absolute_difference_in_changes_between_members_as_percent_of_their_mean_size": 0.7}, "r²SCAN-D4 against ωB97M-V": {"on_each_member's_sign": {"agree": 2, "disagree": 0}, "on_each_pair's_order": {"agree": 1, "disagree": 0}, "mean_difference": 1.3, "mean_absolute_difference_as_percent_of_the_mean_size": 17.4, "mean_absolute_difference_in_changes_between_members_as_percent_of_their_mean_size": 3.0}, "LC-ωPBE-D3(BJ) against ωB97M-V": {"on_each_member's_sign": {"agree": 2, "disagree": 0}, "on_each_pair's_order": {"agree": 1, "disagree": 0}, "mean_difference": 2.6, "mean_absolute_difference_as_percent_of_the_mean_size": 34.9, "mean_absolute_difference_in_changes_between_members_as_percent_of_their_mean_size": 3.0}}}]}